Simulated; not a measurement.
{"series": "As on O's site in ordered InGaZnO4, at each charge, as a scatterer of heat", "what_changes": "the charge", "about": "These values are gathered from the members' own records, and the series may have further members that aren't given here. A pair of members is compared in the methods that have both. The methods disagree on it if two put it in opposite orders, each by more than any stated margin, and it's otherwise too close to tell if one is within that margin. Signs are counted likewise. A percentage is null where the mean size is within the margin. Agreement between methods doesn't show that they're right.", "quantities": [{"quantity": "the thermal resistivity that 1e20 defects per cm³ add at 300 K, in m K/kW", "methods_and_checks": ["Each value is from VASP's force constants in that method, our T-matrix for one defect, and phono3py's Boltzmann equation, with our own sum over the three lowest branches. HSE06 and PBEsol take part of their force constants from r²SCAN, so the three aren't independent. Scattering by free carriers is left out, and for dopants that give them the measured added resistivity is typically four times r²SCAN's. For other impurities r²SCAN's is typically off by a factor of 1.6, either way. Both missed our pass mark of 1.5. Defects nearly always lower the conductivity, so the tally of signs says little here."], "members": [{"member": "a charge of 0", "note": "It's at 3a (0, 0, 0.3548).", "r²SCAN": 28.3, "HSE06": 27.7, "PBEsol": 28.6}, {"member": "a charge of −1", "note": "It's at 3a (0, 0, 0.3548).", "r²SCAN": 15.2, "HSE06": 15.3, "PBEsol": 16.5}], "agreement": {"all methods": {"on_each_member's_sign": {"agree": 2, "disagree": 0}, "on_each_pair's_order": {"agree": 1, "disagree": 0}}, "HSE06 against r²SCAN": {"on_each_member's_sign": {"agree": 2, "disagree": 0}, "on_each_pair's_order": {"agree": 1, "disagree": 0}, "mean_difference": -0.25, "mean_absolute_difference_as_percent_of_the_mean_size": 1.6, "mean_absolute_difference_in_changes_between_members_as_percent_of_their_mean_size": 5.3}, "PBEsol against r²SCAN": {"on_each_member's_sign": {"agree": 2, "disagree": 0}, "on_each_pair's_order": {"agree": 1, "disagree": 0}, "mean_difference": 0.8, "mean_absolute_difference_as_percent_of_the_mean_size": 3.7, "mean_absolute_difference_in_changes_between_members_as_percent_of_their_mean_size": 7.6}}}, {"quantity": "the fall in the conductivity, as a mean over directions, at 300 K with 1e20 defects per cm³, in per cent", "methods_and_checks": ["Each value is from VASP's force constants in that method, our T-matrix for one defect, and phono3py's Boltzmann equation, with our own sum over the three lowest branches. HSE06 and PBEsol take part of their force constants from r²SCAN, so the three aren't independent. Scattering by free carriers is left out, and for dopants that give them the measured added resistivity is typically four times r²SCAN's. For other impurities r²SCAN's is typically off by a factor of 1.6, either way. Both missed our pass mark of 1.5. Defects nearly always lower the conductivity, so the tally of signs says little here."], "members": [{"member": "a charge of 0", "note": "It's at 3a (0, 0, 0.3548).", "r²SCAN": 41.1, "HSE06": 41.3, "PBEsol": 40.0}, {"member": "a charge of −1", "note": "It's at 3a (0, 0, 0.3548).", "r²SCAN": 27.2, "HSE06": 28.1, "PBEsol": 27.8}], "agreement": {"margin": 1.0, "all methods": {"on_each_member's_sign": {"agree": 2, "disagree": 0}, "on_each_pair's_order": {"agree": 1, "disagree": 0}}, "HSE06 against r²SCAN": {"on_each_member's_sign": {"agree": 2, "disagree": 0}, "on_each_pair's_order": {"agree": 1, "disagree": 0}, "mean_difference": 0.55, "mean_absolute_difference_as_percent_of_the_mean_size": 1.6, "mean_absolute_difference_in_changes_between_members_as_percent_of_their_mean_size": 5.0}, "PBEsol against r²SCAN": {"on_each_member's_sign": {"agree": 2, "disagree": 0}, "on_each_pair's_order": {"agree": 1, "disagree": 0}, "mean_difference": -0.25, "mean_absolute_difference_as_percent_of_the_mean_size": 2.5, "mean_absolute_difference_in_changes_between_members_as_percent_of_their_mean_size": 12.2}}}, {"quantity": "the guest's mean stiffness against being moved alone, as a change in per cent from that of the atom that it replaces", "methods_and_checks": ["Each value is from VASP's force constants in that method, our T-matrix for one defect, and phono3py's Boltzmann equation, with our own sum over the three lowest branches. HSE06 and PBEsol take part of their force constants from r²SCAN, so the three aren't independent. Scattering by free carriers is left out, and for dopants that give them the measured added resistivity is typically four times r²SCAN's. For other impurities r²SCAN's is typically off by a factor of 1.6, either way. Both missed our pass mark of 1.5."], "members": [{"member": "a charge of 0", "note": "It's at 3a (0, 0, 0.3548).", "r²SCAN": -5.0, "HSE06": -9.0, "PBEsol": -6.0}, {"member": "a charge of −1", "note": "It's at 3a (0, 0, 0.3548).", "r²SCAN": 25.0, "HSE06": 25.0, "PBEsol": 22.0}], "agreement": {"margin": 2.0, "all methods": {"on_each_member's_sign": {"agree": 2, "disagree": 0}, "on_each_pair's_order": {"agree": 1, "disagree": 0}}, "HSE06 against r²SCAN": {"on_each_member's_sign": {"agree": 2, "disagree": 0}, "on_each_pair's_order": {"agree": 1, "disagree": 0}, "mean_difference": -2.0, "mean_absolute_difference_as_percent_of_the_mean_size": 13.3, "mean_absolute_difference_in_changes_between_members_as_percent_of_their_mean_size": 13.3}, "PBEsol against r²SCAN": {"on_each_member's_sign": {"agree": 2, "disagree": 0}, "on_each_pair's_order": {"agree": 1, "disagree": 0}, "mean_difference": -2.0, "mean_absolute_difference_as_percent_of_the_mean_size": 13.3, "mean_absolute_difference_in_changes_between_members_as_percent_of_their_mean_size": 6.7}}}]}